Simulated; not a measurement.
{"formula": "BaPu2Se4", "space_group": "Cmcm", "property": "magnetic ground state among collinear orders", "method": {"name": "r²SCAN+rVV10", "program": "dft", "known_error": "On compounds of Ce, Yb and the actinides in our tests, it told rightly whether a magnet has a net moment or is an antiferromagnet in 29 of 41, and gave moments to 30 of 43 that have no magnetic order. Its competing phases and elements may have used any of our builds. Put on one zero, their energies agreed within 0.13 meV per atom in nine of ten, but about one magnetic run in fifty ended in another state."}, "notes": ["The moments are spins alone, and a site's is that within a sphere whose radius is about 0.4 of its atom's shortest bond.", "A label such as Se1 counts that element's sites, in the structure's order.", "The values with spin–orbit coupling rest on a further run, with no atom moved and the spins started along c. All the others leave it out. A small change in an actinide's spin doesn't show that the coupling matters little.", "A partly filled 5f shell has several states in r²SCAN, and a calculation can end in one that is up to 0.1 eV per atom above the lowest, with another gap and another ranking of the magnetic orders.", "The moments on plutonium are the spins alone, without the orbital moment, which opposes the spin and is usually as large or larger. The real moments on plutonium, and their order, may be quite different, or they may vanish. With five 5f electrons plutonium's real moment is about 1 μB at most, and with six it is zero, so a larger spin here doesn't mean a larger real moment.", "r²SCAN puts the filled 5f levels of plutonium too high and the empty ones too low, so the real gap may be much wider than r²SCAN's.", "The ground state's two gaps alone don't show whether spin–orbit coupling has inverted the bands.", "With spin–orbit coupling a gap in r²SCAN+rVV10 is usually too narrow, unless the bands are inverted, so it needn't be nearer the real one than the gap without."], "caution": "Some of these results are doubtful; see the notes after them.", "structure": {"cell": {"a": 4.286, "b": 13.977, "c": 14.19}, "sites": [["Ba", "4c", 0, 0.1116, 0.25], ["Pu", "8f", 0, 0.3665, 0.0658], ["Se", "4a", 0, 0, 0], ["Se", "4c", 0, 0.4432, 0.25], ["Se", "8f", 0, 0.2669, 0.6142]], "relaxed_in": "r²SCAN+rVV10", "starting_structure": "a calculated one from the Alexandria database"}, "values": {"magnetic_order": "ferrimagnetic", "kind_of_order_is_decided_in_this_method": true, "net_moment_μB_per_formula_unit": 5.0, "magnetisation_T": 0.27, "site_moments_μB": {"Pu": [4.78, -4.78], "Se1": [0.0, -0.08], "Se2": [-0.01, -0.06], "Se3": [0.01, -0.02, -0.07]}, "with_spin_orbit": {"sizes_of_spin_moments_μB": {"Pu": 4.6}, "net_spin_moment_μB_per_formula_unit": 4.85}, "without_it_on_the_same_k_points": {"sizes_of_spin_moments_μB": {"Pu": 4.78}, "net_spin_moment_μB_per_formula_unit": 5.0}}, "ground_state": {"method": "r²SCAN+rVV10", "program": "dft", "energy_above_hull_meV_per_atom": 21}, "notes_on_the_results": {"notes": ["By their coarse meshes of k-points, the list's energies can be several meV off.", "The crystal lies 21 meV per atom above another structure of this formula, one built by analogy with a form of BaLu₂Se₄, in space group Pnma.", "Spins are opposed in half of the Pu–Pu pairs at 4.17 Å and in none at 4.29 Å. The pairs that Se bridges at over 140° are Pu–Se–Pu at 5.98 Å (180°), half opposed.", "This is the lowest state found from 13 collinear starts. The list's distances and energies, per Pu, are from rougher runs with fewer k-points, on the structure to which parallel spins first relaxed. With the full k-points, this state lies 6.0 meV per Pu below parallel spins. The order that is lowest in the list ends 9.1 meV per Pu above this one. Relaxing the crystal in its magnetic order failed or led to another order, so its structure is not its own minimum. The list leaves out further states, from +3.6 up. In the list, the states at 0, +0.4 and +0.9 are metals.", "Parallel spins gain 13.4 meV per Pu by a distortion that changes the crystal's symmetry, to which an opposed order led, and the comparison allows for that. Much of that gain may come from another filling of the f orbitals, and not from the atoms' moves.", "A distortion to a lower symmetry strains the crystal by up to 0.5% and shifts atoms by up to 0.04 Å, which is averaged out in the structure that is given."]}}